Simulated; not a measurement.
{"formula": "Ir2MoGa", "space_group": "P4/mmm", "property": "orbital make-up of the electronic states", "method": {"name": "r²SCAN, with Löwdin's projections of the states", "program": "our DFT code", "known_error": "In our tests on 61 crystals, our DFT code and VASP agreed within 0.05 eV on a centre and 1 point on a share nine times in ten, but another choice of orbitals often changes a share by 10 to 60% of itself, and typically moves a centre by 0.1 eV, or by 0.3 for an early metal's d and 0.7 for a metal's p."}, "notes": ["Our DFT code projects the states on free atoms' orbitals, made orthogonal by Löwdin's method, and our own script averages over energy, so counts and shares are approximate.", "A shell's centre is the mean energy of the middle 80% of its filled states, over all its element's atoms, and its marks are the means around their 10% and 90% points. Its count includes its share of the bonds, so a formally empty shell has one too.", "Energies are from the Fermi level, and states are counted down to −12 eV, or −17 for Mo 4d, Ga 4s and Ga 4p. A shell may have gaps between its marks, so its centre is a mean and needn't be a level. Weight in a distant band can pull a mark far out, and the centre too.", "Densities of states are of both spins, and are converged to about 5%, except beside narrow peaks and in dips. Those at the Fermi level are averaged over about 0.1 eV, so beside a steep edge they take in its tail.", "The rest of the states lies in shells that aren't named, such as most elements' outer s, or in no orbital, as between the atoms. Most metals' empty p shells aren't projected on, so their neighbours' counts and shares take in part of that weight.", "These states are calculated without spin–orbit coupling, which would split Ir 5d."], "structure": {"cell": {"a": 2.832, "c": 7.121}, "sites": [["Ir", "2g", 0, 0, 0.2616], ["Mo", "1c", 0.5, 0.5, 0], ["Ga", "1d", 0.5, 0.5, 0.5]], "relaxed_in": "r²SCAN", "starting_structure": "a calculated one from the Alexandria database"}, "values": {"filled_shells": {"Ir 5d": {"electrons_per_atom": 8.0, "centre_eV": -3.64, "lower_mark_eV": -6.1, "upper_mark_eV": -1.4}, "Mo 4d": {"electrons_per_atom": 5.1, "centre_eV": -3.32, "lower_mark_eV": -5.9, "upper_mark_eV": -0.9}, "Ga 4s": {"electrons_per_atom": 1.0, "centre_eV": -8.5, "lower_mark_eV": -11.5, "upper_mark_eV": -3.6}, "Ga 4p": {"electrons_per_atom": 2.3, "centre_eV": -5.39, "lower_mark_eV": -9.6, "upper_mark_eV": -1.7}}, "states_at_the_fermi_level_per_eV_per_atom": 0.35, "mean_states_per_eV_per_atom_in_ranges_from_the_fermi_level": {"−1.5 to 0 eV": 0.55, "−0.3 to 0 eV": 0.27, "0 to 0.3 eV": 0.53, "0 to 1.5 eV": 0.67}, "shares_at_the_fermi_level_percent": {"Mo 4d": 46, "Ir 5d": 39, "Ga 4p": 7, "Ga 4s": 1, "the rest": 6}, "states_at_the_fermi_level_per_eV_per_atom_of_its_element": {"Ir 5d": 0.27, "Mo 4d": 0.64, "Ga 4s": 0.019, "Ga 4p": 0.092}}, "ground_state": {"method": "r²SCAN", "program": "our DFT code", "energy_above_hull_meV_per_atom": 5, "magnetic_order": "none"}, "notes_on_the_results": {"notes": ["Within 1.5 eV of the Fermi level the density of states, per eV and atom and averaged over about 0.1 eV, is highest (1.01) at +0.90 eV. Within 1.5 eV of the Fermi level it is lowest (0.26) at −0.15 eV."]}, "run_times": {"this_property": ["Our DFT code, r²SCAN single point with density of states (4 atoms, 845 k-points, 4,761-point k-mesh for the density of states): 18 s on 4 vCPUs (AMD EPYC)."]}}